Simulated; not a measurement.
{"material": "amorphous Ge₃₀Te₄₀Se₃₀", "family": "infrared chalcogenide glasses", "design": {"base": "Se", "second": "Te", "second_percent": 40, "third": "Ge", "third_percent": 30, "fourth": null, "fourth_percent": 0}, "nominal_atomic_percent": {"Ge": 30.0, "Se": 30.0, "Te": 40.0}, "method": "One cell of this glass, which learned potentials quenched from the melt and DFT then relaxed. One cell's values scatter about the glass's. The melts were cooled under a load, which was chosen to bring six trial glasses near their measured densities. So fast a quench leaves more disorder than a real glass has, and the composition may really crystallise or unmix. VASP then calculated the cells in r²SCAN+rVV10 at one k-point, without spin. A cell counts as relaxed if no force is over 0.15 eV/Å. A learned potential proposes how the ions follow a strain or a field, and directions in which it slides are pinned. That can leave one cell's modulus a fifth too high. The moduli are Voigt's averages, an upper bound. Neighbours are counted within 0.4 Å of the sum of their covalent radii but not across four-membered rings, and their means are over the atoms. The mean bond length averages each kind of bond's median. The formation energy is from the elements' crystals and molecules, whose runs had their own cutoff and k-meshes, with no correction. The electrons' responses are plain r²SCAN's. The spectrum is of independent electrons on a finer mesh, with the empty bands raised by HSE06's shift. Tauc's line is fitted where α is 100,000 to 400,000 per cm. The index is at 1550 nm, from that spectrum alone. The index leaves out the defects' absorption, below the Tauc gap or under 0.25 eV in r²SCAN. A nearly gapless cell's index can be a fifth from the others'.", "check_against_measurements": {"summary": "Against measurements on chalcogenide films and glasses, this method's mean error, and its root-mean-square error in a change, were: density 3% low and 4% (32 cases, and 1 with no value); Young's modulus 14% low and 20% (32 cases); index 7% high and 11% (18 cases); dielectric constant κ 4% high and 24% (8 cases, and 2 with no value); Tauc gap 22% low and 29% (27 cases). Over amorphous materials of all sorts, they were 1% high and 2% for 50 bond lengths, and 1% high and 13% for 53 coordination numbers. Between like materials the Tauc gap did no better than predicting no change. There were too few cases to judge dielectric constant κ. No formation energy or thermal conductivity was compared.", "properties": {"density": {"bar": "met", "least_change_taken_as_resolved": "10%"}, "Young's modulus": {"bar": "missed, with an error in a change of 20%, against a bar of 13% and 44% for predicting no change", "least_change_taken_as_resolved": "22%"}, "refractive index": {"bar": "missed, with an error in a change of 11%, against a bar of 3.5% and 22% for predicting no change", "least_change_taken_as_resolved": "13%"}, "mean bond length": {"bar": "missed, with an error in a change of 2.7% among films, against a bar of 2% and 22% for predicting no change", "least_change_taken_as_resolved": "4%"}, "mean coordination number": {"bar": "missed, with an error in a change of 13% (15% among films), against a bar of 10% and 69% for predicting no change", "least_change_taken_as_resolved": "17%"}}, "failed": {"Tauc gap, between like materials": "an error in a change of 29%, against a bar of 9% and 24% for predicting no change"}}, "atoms_in_the_cell": {"Ge": 30, "Se": 30, "Te": 40}, "density_g_per_cm3": 4.93, "youngs_modulus_gpa": 20.264, "mean_coordination": 2.66, "mean_bond_length_angstrom": 2.551, "formation_energy_ev_per_atom": -0.058, "static_dielectric_constant": 16.679, "refractive_index": 3.473, "tauc_gap_ev": 0.843, "bulk_modulus_gpa": 15.377, "shear_modulus_gpa": 7.913, "electronic_dielectric_constant": 10.463, "hse06_gap_between_levels_at_gamma_ev": 0.915, "failures": [], "structure_from_the_learned_potential": {"cubic_cell_side_angstrom": 14.776, "positions_angstrom": {"Ge": [[2.974, 9.649, 2.123], [8.427, 8.388, 9.106], [12.288, 7.79, 12.325], [7.568, 0.213, 7.984], [6.424, 6.024, 7.539], [7.96, 14.112, 11.51], [8.547, 7.874, 12.805], [12.579, 4.588, 10.107], [4.727, 7.578, 8.792], [8.897, 14.627, 0.76], [3.162, 13.11, 3.054], [1.63, 13.649, 11.307], [2.404, 10.122, 13.218], [6.582, 11.514, 3.494], [9.253, 14.032, 4.618], [12.085, 13.034, 1.665], [14.339, 1.667, 2.294], [11.384, 2.574, 4.554], [0.649, 12.453, 3.452], [5.193, 2.897, 8.92], [4.868, 7.493, 13.405], [3.177, 11.095, 6.132], [3.709, 14.116, 9.719], [0.066, 13.61, 7.721], [5.479, 3.998, 12.596], [10.149, 10.818, 11.423], [1.347, 10.234, 9.532], [3.396, 5.264, 6.223], [0.02, 1.74, 9.94], [2.202, 2.718, 3.53]], "Se": [[9.145, 0.961, 6.322], [4.312, 11.517, 1.597], [1.425, 8.846, 11.481], [10.232, 9.961, 9.195], [3.216, 4.156, 8.346], [6.194, 12.783, 10.703], [5.619, 5.066, 5.441], [6.314, 9.437, 9.07], [10.545, 7.063, 13.802], [4.758, 9.847, 13.166], [1.677, 4.753, 4.652], [1.483, 8.994, 0.34], [8.297, 1.219, 10.051], [8.446, 6.694, 10.782], [7.182, 4.129, 8.865], [12.912, 10.818, 1.827], [12.683, 14.502, 7.267], [5.358, 1.051, 7.437], [7.695, 14.576, 2.864], [0.675, 0.94, 12.081], [6.971, 7.115, 14.434], [12.918, 3.444, 2.836], [10.177, 13.19, 11.309], [1.369, 10.058, 3.799], [10.128, 12.658, 0.373], [8.238, 10.219, 12.666], [0.118, 4.105, 9.827], [1.334, 2.961, 1.319], [0.754, 0.906, 4.234], [0.811, 12.097, 6.045]], "Te": [[8.064, 3.729, 12.622], [8.189, 3.578, 0.63], [5.814, 9.169, 4.801], [11.048, 3.723, 8.197], [3.088, 6.291, 0.209], [4.437, 6.032, 11.319], [4.623, 13.159, 5.242], [8.628, 11.7, 5.561], [13.015, 3.812, 6.308], [7.26, 12.405, 8.185], [11.813, 14.192, 3.978], [12.609, 10.041, 5.831], [3.006, 7.944, 6.406], [11.655, 3.199, 12.09], [1.699, 0.83, 8.086], [13.119, 4.28, 14.209], [11.039, 10.318, 3.574], [8.222, 7.957, 3.546], [4.691, 2.039, 3.619], [4.144, 0.284, 1.594], [12.889, 6.954, 3.069], [1.582, 12.521, 13.677], [9.38, 4.406, 4.211], [10.306, 6.085, 2.254], [10.421, 1.965, 0.697], [12.158, 7.144, 9.799], [12.69, 7.183, 5.736], [8.322, 9.945, 1.682], [3.58, 11.448, 8.892], [14.377, 6.493, 13.207], [4.496, 7.65, 2.727], [6.894, 14.545, 13.865], [12.496, 0.495, 9.705], [4.356, 2.049, 11.233], [4.673, 3.981, 0.297], [12.451, 10.368, 12.581], [0.672, 8.214, 7.955], [8.809, 6.954, 6.999], [13.642, 14.741, 0.415], [14.341, 12.253, 9.966]]}}, "structure_relaxed_by_dft": {"cubic_cell_side_angstrom": 14.814, "positions_angstrom": {"Ge": [[3.014, 9.657, 1.907], [8.237, 8.493, 9.272], [12.211, 7.84, 12.521], [7.656, 0.175, 8.063], [6.492, 5.976, 7.591], [8.019, 14.167, 11.562], [8.477, 7.949, 12.967], [12.653, 4.625, 10.209], [4.732, 7.456, 8.83], [8.922, 14.629, 0.796], [3.295, 13.072, 2.931], [1.475, 13.759, 11.201], [2.326, 10.109, 12.987], [6.642, 11.515, 3.529], [9.316, 14.111, 4.666], [12.168, 12.996, 1.646], [14.459, 1.596, 2.244], [11.643, 2.51, 4.689], [0.765, 12.579, 3.212], [5.316, 2.841, 9.031], [4.856, 7.459, 13.364], [2.946, 10.896, 6.013], [3.495, 14.26, 9.65], [14.727, 13.671, 7.568], [5.421, 3.945, 12.776], [10.091, 10.91, 11.634], [1.058, 10.476, 9.376], [3.607, 5.17, 6.213], [0.019, 1.856, 9.908], [2.309, 2.642, 3.514]], "Se": [[9.238, 0.965, 6.405], [4.376, 11.513, 1.387], [1.2, 8.952, 11.237], [10.137, 9.956, 9.448], [3.375, 4.11, 8.4], [6.233, 12.88, 10.741], [5.842, 4.943, 5.462], [6.114, 9.511, 9.044], [10.459, 7.077, 13.96], [4.662, 9.787, 12.931], [1.83, 4.655, 4.699], [1.442, 9.047, 0.144], [8.397, 1.236, 10.096], [8.204, 6.798, 10.938], [7.312, 4.103, 8.915], [12.924, 10.745, 1.944], [12.626, 14.693, 7.169], [5.454, 1.01, 7.511], [7.748, 14.64, 2.918], [0.609, 1.012, 12.055], [6.887, 7.356, 14.638], [13.058, 3.358, 2.864], [10.227, 13.262, 11.368], [1.465, 10.146, 3.626], [10.176, 12.664, 0.344], [8.212, 10.315, 12.918], [0.185, 4.219, 9.909], [1.448, 2.87, 1.287], [0.835, 0.833, 4.195], [0.676, 12.209, 5.81]], "Te": [[8.029, 3.817, 12.77], [8.315, 3.654, 0.711], [5.945, 9.092, 4.65], [11.229, 4.154, 8.088], [3.043, 6.277, 0.136], [4.451, 5.898, 11.322], [4.665, 12.902, 5.178], [8.61, 11.758, 5.587], [13.333, 3.808, 6.381], [7.249, 12.41, 8.324], [11.824, 14.324, 3.88], [12.412, 9.846, 6.675], [3.086, 7.693, 6.636], [11.695, 3.013, 12.015], [1.614, 0.843, 8.024], [13.002, 4.194, 14.227], [10.985, 10.598, 3.649], [8.292, 7.723, 3.4], [4.792, 1.934, 3.66], [4.317, 0.259, 1.553], [13.05, 7.134, 3.236], [1.767, 12.583, 13.516], [9.665, 4.376, 4.345], [10.588, 5.994, 2.328], [10.449, 1.909, 0.671], [11.98, 7.107, 10.037], [12.628, 7.055, 5.905], [8.94, 9.904, 1.84], [3.344, 11.658, 8.764], [14.273, 6.426, 13.347], [4.469, 7.639, 2.626], [6.932, 14.598, 13.916], [12.473, 0.736, 9.614], [4.546, 1.875, 11.353], [4.761, 4.105, 0.503], [12.404, 10.445, 12.751], [0.123, 8.874, 7.521], [8.774, 7.142, 7.124], [13.747, 14.706, 0.372], [14.176, 12.438, 9.91]]}}, "run_times": ["melt and quench on a learned NEP in LAMMPS, and an anneal on PET-MAD-S 1.6, 6 runs (100 atoms): 1,222 to 1,265 s each on 4 vCPUs (AMD EPYC).", "r²SCAN+rVV10 relaxation in VASP, 6 runs (100 atoms): 948 to 2,536 s each on 16 vCPUs (AMD EPYC, Intel Xeon).", "r²SCAN response to a field in VASP, 4 runs (100 atoms): 1,369 to 3,561 s each on 16 vCPUs (AMD EPYC, Intel Xeon).", "r²SCAN+rVV10 force constants in VASP, 4 runs (100 atoms): 706 to 1,015 s each on 16 vCPUs (AMD EPYC, Intel Xeon).", "r²SCAN+rVV10 elastic constants in VASP, 6 runs (100 atoms): 1,085 to 1,505 s each on 16 vCPUs (AMD EPYC, Intel Xeon).", "HSE06 levels in VASP, 4 runs (100 atoms): 169 to 285 s each on 16 vCPUs (AMD EPYC, Intel Xeon).", "r²SCAN optical spectrum in VASP, 4 runs (100 atoms): 532 to 1,092 s each on 16 vCPUs (AMD EPYC, Intel Xeon)."]}